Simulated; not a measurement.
{"formula": "Ca5P3H", "space_group": "P6_3/mcm", "property": "relaxed structure and formation energy", "method": {"name": "r²SCAN", "program": "dft", "known_error": "On compounds other than oxides and halides in our tests, it missed measured formation enthalpies by 0.06 eV per atom and volumes by 1.6% on average. Its competing phases and elements may have used any of our builds. Put on one zero, their energies agreed within 0.13 meV per atom in nine of ten, but about one magnetic run in fifty ended in another state."}, "notes": ["The hull is built from a list of measured and predicted phases of these elements, in the same method. Most of those were relaxed by a learned potential and then loosely by DFT, which in a few left the potential's cell as it was.", "A label such as Ca1 counts that element's sites, in the structure's order.", "The formation energy is relative to fcc Ca, black P (measured enthalpies usually start from red P or else from white P, which lies higher) and H₂ molecules.", "Our list of phases has no other structure of this formula, so none was compared."], "caution": "Some of these results are doubtful; see the notes after them.", "values": {"formation_energy_eV_per_atom": -1.263, "energy_above_hull_meV_per_atom": 0, "cohesive_energy_eV_per_atom": 3.81, "band_gap_eV": 0.99, "gap_is_direct": false, "least_direct_gap_eV": 1.13, "density_g_per_cm3": 2.53, "volume_Å3_per_atom": 21.44, "magnetic_order": "none", "dimensions_of_bonding": 3, "is_polar": false, "nearest_neighbours_Å": {"Ca–H": 2.63, "Ca–P": 2.82}, "neighbours": {"Ca1": "6 P at 3.03 Å [CaP₆ octahedron, angles 76 to 99°]", "Ca2": "2 H at 2.63 Å and 5 P (2 at 2.82, 1 at 2.97 and 2 at 3.48 Å) [distorted CaH₂P₅ pentagonal bipyramid]", "P": "9 Ca (7 at 2.82 to 3.03 and 2 at 3.48 Å)", "H": "6 Ca at 2.63 Å"}, "shortest_distances_of_other_pairs_Å": {"Ca–Ca": 3.28}, "lowest_mixture_of_other_formulas": [{"formula": "Ca3P2", "space_group": "C2/m", "share_of_atoms": 0.833, "formation_energy_eV_per_atom": -1.334, "structure_is_from": "OQMD"}, {"formula": "CaH2", "space_group": "Pnma", "share_of_atoms": 0.167, "formation_energy_eV_per_atom": -0.673, "structure_is_from": "the Materials Project"}], "energy_above_that_mixture_meV_per_atom": -39}, "structure": {"cell": {"a": 8.245, "c": 6.555}, "sites": [["Ca", "4d", "1/3", "2/3", 0], ["Ca", "6g", 0.2492, 0, 0.25], ["P", "6g", 0.6094, 0, 0.25], ["H", "2b", 0, 0, 0]], "relaxed_in": "r²SCAN", "before_relaxation": {"source": "a calculated one from the Materials Project", "space_group": "P6_3/mcm", "cell": {"a": 8.26, "c": 6.561}, "sites": [["Ca", "4d", "1/3", "2/3", 0], ["Ca", "6g", 0.2491, 0, 0.25], ["P", "6g", 0.6095, 0, 0.25], ["H", "2b", 0, 0, 0]]}}, "notes_on_the_results": {"notes": ["A learned potential took the relaxation's first steps, and DFT finished it. Its relaxation looked for no distortion of lower symmetry, except any that an order of spins or orbitals brings. A separate calculation of its harmonic phonons, in the same method, gave an imaginary mode. That may mean that the crystal would distort at 0 K. These values are for the structure as given.", "Through its 6 P, Ca1 shares faces with 8 Ca, edges with 3 Ca, and corners with 18 Ca (Ca–P–Ca 128 to 145°). Through its 5 P and 2 H, Ca2 shares faces with 10 Ca, edges with 2 Ca, and corners with 16 Ca.", "The relaxed crystal is itself among the listed phases, one from the Materials Project, and the Materials Project or the COD lists a sample in its space group.", "No moments survive from a start with parallel spins.", "The band gap is indirect, from Γ to a point near k = (0.29, 0.29, 0). The least direct gap lies at Γ. Here k is in the reciprocal axes of the conventional cell.", "At its size, the gap in r²SCAN is typically 20 to 40% too narrow, by our tests, and can be under half the real one."]}, "run_times": {"relaxation_and_ground_state": ["r²SCAN single point (18 atoms, 36 k-points, spin-polarised): 11 s on 4 vCPUs (AMD EPYC).", "r²SCAN relaxation (18 atoms, 36 k-points, 6 steps): 21 s on 4 vCPUs (AMD EPYC).", "r²SCAN relaxation (18 atoms, 150 k-points, 2 steps): 9 s on 16 vCPUs (AMD EPYC).", "r²SCAN single point with band energies (18 atoms, 80 k-points, bands at 61 k-points): 9 s on 16 vCPUs (AMD EPYC).", "r²SCAN single point with band energies (18 atoms, 80 k-points, bands at 11 k-points): 13 s on 4 vCPUs (AMD EPYC).", "Together these used 7.8 vCPU-minutes."]}}